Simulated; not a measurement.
{"material": "amorphous SiO₂/largely crystalline HfO₂ with an oxide layer of 75% Li and 25% Al", "family": "dipole layers between amorphous silica and largely crystalline hafnia", "design": {"dopant": "Al", "codopant": "Li", "share": 75}, "added_cations_1e14_per_cm2": {"Al": 1.81, "Li": 5.44}, "method": "Learned potentials made this structure. NEP89 quenched the two films, and PET-MAD relaxed them, and then, with every mass set to 25 u, melted the middle of the stack at 5000 K, held it at 3200 K for 4.5 ps, cooled it to 1400 K in 9 ps and then to 100 K, and relaxed it. r²SCAN at 500 eV (PAW, Γ point, dipole correction) then relaxed it for up to 12 steps, towards 0.12 eV/Å. Atoms tagged 0 stayed where the potentials put them, and those tagged 2 moved as one body. The undoped stacks' and crystalline oxides' values were calculated beforehand in the DFT code, with the same PAW files. A threshold shift is the vacuum step of a blank, which is the same stack with a layer of HfO₂, less this stack's.", "check_against_measurements": "This method missed its check: for six elements, differences between mean shifts were 0.32 V off, where 0.25 was allowed and predicting no change gives 0.44. That supports a large change's direction, and not its size. The other quantities are unchecked. Measured with Al alone, in other stacks: +40 mV for each 10¹⁴/cm² (Suarez-Segovia et al., IEEE Electron Device Letters), and +0.12 V for 0.56 nm of its oxide (Zheng et al., IEEE Transactions on Electron Devices, 2022). No measured shift was compared for Li.", "limits": "There is no silicon channel, gate metal or fixed charge, and the layer was put at the interface by hand. The potentials have no explicit long-range electrostatics. PET-MAD's energies favour large dipoles more than r²SCAN's do, so it probably exaggerates differences between layers. The slab's free faces can set its gap. The melt's height is fixed by an assumed volume for each oxide, which the added thickness mostly repeats.", "note": "This is one small glass. Its step scatters from glass to glass by 0.6 to 1.2 V, depending on the layer, so only the mean of many is a prediction. A state's shares are as the DFT code divides it among the atoms, and another division would give other shares.", "zero_of_the_shifts": "The blank only adds HfO₂ to HfO₂, which should shift nothing, yet its vacuum step lies 0.26 ± 0.05 V from that of the stack with no layer, for an unknown cause. So the zero of these shifts is unsure by about that much, and those from the blank were mostly more negative than the measured ones.", "threshold_shift_of_all_cells_V": {"mean": -0.633, "standard_error": 0.081, "cells": 126, "mean_from_the_stack_with_no_layer": -0.372}, "r2SCAN": {"vacuum_step_hafnia_less_silica_eV": -1.53, "slab_gap_eV": 4.112, "highest_filled_state_shares": {"Si": 0.04, "O": 0.93, "Hf": 0.0, "Al": 0.0, "Li": 0.02}, "lowest_empty_state_shares": {"Si": 0.0, "O": 0.4, "Hf": 0.6, "Al": 0.0, "Li": 0.0}, "threshold_shift_V": -0.387, "largest_force_left_eV_per_angstrom": 0.085, "dopants": {"Al": {"effective_coordination_number": 3.93, "oxygen_bond_angstrom": 1.76, "share_of_its_oxygens_on_Si": 0.62, "share_of_its_oxygens_on_Hf": 0.5}, "Li": {"effective_coordination_number": 2.97, "oxygen_bond_angstrom": 1.971, "share_of_its_oxygens_on_Si": 0.67, "share_of_its_oxygens_on_Hf": 0.39}}, "Si_O_Si_bridges": 41, "oxygens_on_one_Si": 14, "O_O_bonds": 0}, "structure_from_the_learned_potentials": {"cell_angstrom": [10.5, 10.5, 27.0], "elements": "Si Si O O Si O Si O O O O O Si O O O Si O O O O Si O O Si O O O O O Si O O O O O O Si O O Si O O O Si O O O O O O Si O Si O O O Si O Si Si O Si Si Si Si Si O Si O Si O O O O Hf O Hf O O Hf O O Hf Hf Hf O Hf Hf O Hf O O O O O O O O Hf Hf O O O Hf Hf O Hf O O O O O Hf O O Hf Hf O O O Hf O O O O O Hf O O O Hf Hf O O O O Hf Hf Hf O O O O O O O Al O O Li Al Li Li Li Li O Li", "tags": "11101100101010010100111100111001100011101110011100100000011110100000011022212222111112112111122221212221221222112112221111211121112221221121212111111111111111", "positions_angstrom": [[9.036, 8.731, 11.064], [2.015, 4.735, 10.164], [9.398, 7.669, 9.856], [8.092, 8.083, 7.535], [0.284, 3.03, 8.772], [7.381, 6.336, 11.239], [3.524, 4.917, 7.56], [3.116, 3.634, 6.616], [2.084, 9.269, 9.994], [4.098, 6.416, 5.068], [3.951, 2.288, 11.357], [0.769, 2.7, 5.639], [1.429, 9.744, 11.379], [2.774, 8.664, 6.038], [2.64, 6.227, 7.201], [7.761, 1.725, 9.43], [5.498, 5.743, 5.7], [1.954, 6.128, 10.872], [1.29, 6.825, 5.112], [4.812, 10.078, 5.632], [4.228, 7.814, 9.533], [1.766, 7.366, 13.517], [5.957, 4.689, 9.879], [4.402, 10.241, 10.542], [6.309, 0.128, 5.826], [5.06, 5.32, 7.207], [6.625, 7.414, 13.792], [3.313, 6.72, 13.474], [3.307, 4.619, 9.136], [6.863, 2.955, 7.27], [2.055, 2.389, 6.595], [5.243, 1.813, 9.172], [1.905, 8.615, 12.476], [10.346, 6.828, 7.454], [1.585, 2.335, 8.153], [8.13, 5.674, 8.548], [1.804, 0.774, 11.719], [8.734, 2.458, 10.492], [6.11, 1.319, 11.775], [6.619, 6.899, 5.644], [2.469, 2.221, 11.99], [10.235, 2.157, 9.992], [4.873, 4.44, 13.96], [3.594, 10.123, 8.067], [2.75, 7.057, 5.807], [0.676, 4.532, 9.222], [8.493, 4.048, 10.594], [8.877, 7.935, 12.514], [6.418, 1.572, 5.067], [9.166, 7.465, 5.212], [7.754, 9.66, 10.941], [3.431, 10.082, 6.461], [10.021, 4.987, 5.702], [7.791, 7.989, 5.927], [2.642, 0.963, 6.097], [6.151, 4.342, 5.093], [6.517, 0.387, 7.411], [3.633, 5.391, 14.389], [10.328, 9.668, 11.276], [3.642, 9.274, 9.455], [4.957, 1.237, 10.655], [9.66, 3.036, 7.622], [7.425, 5.166, 10.03], [9.029, 7.041, 8.374], [10.364, 6.546, 5.842], [6.956, 3.012, 5.636], [6.589, 1.735, 8.297], [8.534, 3.008, 5.24], [9.867, 3.431, 6.048], [1.821, 3.512, 11.255], [7.736, 6.738, 12.778], [7.341, 9.453, 5.374], [6.094, 7.318, 21.927], [8.487, 9.067, 19.92], [3.287, 0.317, 21.874], [8.998, 1.925, 14.147], [5.766, 2.068, 20.116], [9.904, 0.314, 20.405], [6.094, 0.318, 21.927], [3.237, 9.069, 19.917], [0.434, 7.601, 16.668], [7.301, 2.933, 14.559], [0.379, 1.069, 14.537], [3.52, 2.236, 17.7], [1.564, 2.938, 15.104], [7.238, 9.067, 21.504], [1.488, 9.388, 17.232], [8.275, 2.081, 17.888], [4.652, 7.318, 20.4], [9.86, 5.898, 16.022], [3.386, 8.912, 17.721], [9.222, 1.743, 16.201], [1.956, 6.95, 17.731], [5.766, 5.567, 20.115], [3.236, 2.069, 19.918], [0.845, 0.314, 21.93], [3.236, 5.571, 19.918], [4.88, 2.281, 16.257], [8.535, 3.818, 21.879], [8.516, 5.396, 17.598], [1.99, 5.565, 21.505], [6.094, 3.819, 21.929], [0.515, 9.066, 20.117], [2.195, 4.79, 14.66], [7.239, 5.567, 21.505], [1.99, 2.065, 21.505], [1.429, 7.893, 14.989], [7.239, 2.066, 21.505], [0.844, 3.816, 21.933], [3.285, 3.817, 21.873], [4.496, 8.889, 16.071], [4.491, 7.247, 18.279], [8.486, 2.069, 19.921], [6.05, 3.836, 15.671], [2.352, 3.878, 17.024], [3.286, 7.318, 21.876], [9.902, 7.315, 20.405], [4.653, 3.818, 20.401], [4.178, 0.271, 18.196], [9.589, 3.835, 18.26], [7.185, 3.649, 17.437], [3.326, 5.508, 17.789], [0.514, 5.565, 20.118], [9.559, 9.167, 16.161], [6.922, 5.705, 16.232], [7.041, 8.233, 16.86], [0.514, 2.066, 20.12], [5.816, 7.387, 15.649], [4.524, 3.917, 18.35], [9.755, 0.359, 18.282], [0.846, 7.315, 21.93], [1.991, 9.064, 21.504], [9.902, 3.815, 20.406], [9.447, 7.308, 18.207], [8.536, 7.318, 21.88], [8.536, 0.316, 21.878], [7.141, 0.418, 17.727], [8.297, 9.287, 17.841], [4.654, 0.319, 20.402], [0.301, 0.346, 16.422], [5.765, 9.068, 20.114], [1.934, 1.503, 16.617], [8.486, 5.57, 19.92], [0.546, 6.339, 13.206], [2.631, 2.394, 13.576], [10.295, 3.628, 14.353], [8.68, 1.821, 11.988], [7.525, 0.408, 12.126], [4.254, 5.892, 15.884], [8.451, 5.531, 13.532], [3.292, 7.288, 11.111], [10.004, 5.367, 14.275], [8.72, 9.06, 14.292], [5.03, 6.175, 9.3], [5.384, 3.18, 12.5], [0.197, 6.33, 11.331], [8.034, 0.167, 13.783], [5.521, 0.286, 16.682]]}, "structure_after_r2SCAN": {"cell_angstrom": [10.5, 10.5, 27.0], "elements": "Si Si O O Si O Si O O O O O Si O O O Si O O O O Si O O Si O O O O O Si O O O O O O Si O O Si O O O Si O O O O O O Si O Si O O O Si O Si Si O Si Si Si Si Si O Si O Si O O O O Hf O Hf O O Hf O O Hf Hf Hf O Hf Hf O Hf O O O O O O O O Hf Hf O O O Hf Hf O Hf O O O O O Hf O O Hf Hf O O O Hf O O O O O Hf O O O Hf Hf O O O O Hf Hf Hf O O O O O O O Al O O Li Al Li Li Li Li O Li", "tags": "11101100101010010100111100111001100011101110011100100000011110100000011022212222111112112111122221212221221222112112221111211121112221221121212111111111111111", "positions_angstrom": [[9.018, 8.769, 11.014], [2.022, 4.776, 10.141], [9.428, 7.668, 9.842], [8.092, 8.083, 7.535], [0.294, 3.047, 8.759], [7.386, 6.403, 11.122], [3.524, 4.917, 7.56], [3.116, 3.634, 6.616], [2.049, 9.26, 9.918], [4.098, 6.416, 5.068], [3.924, 2.337, 11.192], [0.769, 2.7, 5.639], [1.402, 9.788, 11.29], [2.774, 8.664, 6.038], [2.64, 6.227, 7.201], [7.776, 1.734, 9.398], [5.498, 5.743, 5.7], [1.98, 6.206, 10.768], [1.29, 6.825, 5.112], [4.812, 10.078, 5.632], [4.246, 7.81, 9.534], [1.765, 7.335, 13.321], [5.972, 4.621, 10.009], [4.354, 10.229, 10.543], [6.309, 0.128, 5.826], [5.06, 5.32, 7.207], [6.559, 7.43, 13.622], [3.326, 6.718, 13.183], [3.335, 4.623, 9.138], [6.863, 2.955, 7.27], [2.055, 2.389, 6.595], [5.229, 1.8, 9.131], [1.865, 8.686, 12.413], [10.346, 6.828, 7.454], [1.585, 2.335, 8.153], [8.13, 5.674, 8.548], [1.785, 0.824, 11.575], [8.748, 2.467, 10.448], [6.086, 1.327, 11.702], [6.619, 6.899, 5.644], [2.486, 2.242, 11.905], [10.259, 2.181, 9.985], [4.947, 4.51, 13.683], [3.594, 10.123, 8.067], [2.75, 7.057, 5.807], [0.689, 4.555, 9.194], [8.522, 4.06, 10.574], [8.853, 7.979, 12.46], [6.418, 1.572, 5.067], [9.166, 7.465, 5.212], [7.719, 9.665, 10.867], [3.431, 10.082, 6.461], [10.021, 4.987, 5.702], [7.791, 7.989, 5.927], [2.642, 0.963, 6.097], [6.151, 4.342, 5.093], [6.517, 0.387, 7.411], [3.671, 5.405, 14.12], [10.298, 9.722, 11.197], [3.624, 9.256, 9.439], [4.929, 1.218, 10.612], [9.66, 3.036, 7.622], [7.445, 5.16, 10.016], [9.029, 7.041, 8.374], [10.364, 6.546, 5.842], [6.956, 3.012, 5.636], [6.589, 1.735, 8.297], [8.534, 3.008, 5.24], [9.867, 3.431, 6.048], [1.832, 3.59, 11.268], [7.715, 6.776, 12.67], [7.341, 9.453, 5.374], [6.143, 7.309, 21.681], [8.536, 9.058, 19.674], [3.336, 0.308, 21.629], [9.068, 1.896, 13.99], [5.814, 2.058, 19.87], [9.953, 0.305, 20.159], [6.143, 0.309, 21.682], [3.286, 9.059, 19.672], [0.484, 7.562, 16.486], [7.429, 2.949, 14.438], [0.422, 1.012, 14.325], [3.593, 2.223, 17.451], [1.578, 2.963, 14.927], [7.287, 9.058, 21.259], [1.559, 9.353, 16.99], [8.326, 2.08, 17.642], [4.701, 7.308, 20.155], [9.887, 5.866, 15.806], [3.444, 8.918, 17.491], [9.41, 1.831, 16.033], [1.976, 6.924, 17.595], [5.814, 5.558, 19.869], [3.285, 2.059, 19.672], [0.894, 0.305, 21.685], [3.285, 5.562, 19.672], [4.936, 2.267, 16.009], [8.584, 3.809, 21.633], [8.53, 5.384, 17.367], [2.039, 5.555, 21.26], [6.143, 3.809, 21.683], [0.564, 9.057, 19.872], [2.246, 4.758, 14.351], [7.288, 5.558, 21.26], [2.039, 2.056, 21.26], [1.542, 7.73, 14.851], [7.288, 2.057, 21.26], [0.893, 3.806, 21.688], [3.334, 3.808, 21.628], [4.538, 8.936, 15.846], [4.564, 7.238, 18.002], [8.535, 2.059, 19.675], [6.088, 3.827, 15.415], [2.405, 3.885, 16.759], [3.335, 7.309, 21.631], [9.951, 7.306, 20.16], [4.702, 3.809, 20.155], [4.246, 0.27, 17.966], [9.627, 3.848, 18.031], [7.225, 3.634, 17.205], [3.36, 5.506, 17.542], [0.563, 5.556, 19.873], [9.638, 9.142, 15.943], [6.888, 5.697, 16.047], [7.111, 8.225, 16.61], [0.563, 2.056, 19.875], [5.801, 7.391, 15.483], [4.561, 3.921, 18.104], [9.811, 0.337, 18.053], [0.895, 7.306, 21.684], [2.04, 9.055, 21.259], [9.951, 3.806, 20.16], [9.483, 7.293, 17.99], [8.584, 7.308, 21.634], [8.585, 0.307, 21.632], [7.218, 0.416, 17.42], [8.357, 9.279, 17.594], [4.703, 0.31, 20.157], [0.387, 0.329, 16.211], [5.814, 9.059, 19.869], [1.991, 1.5, 16.423], [8.535, 5.56, 19.675], [0.505, 6.362, 12.994], [2.699, 2.311, 13.49], [10.335, 3.624, 14.084], [8.663, 1.791, 11.908], [7.476, 0.407, 12.067], [4.212, 5.928, 15.629], [8.408, 5.55, 13.402], [3.388, 7.281, 11.15], [9.995, 5.354, 14.057], [8.709, 9.054, 14.191], [5.006, 6.137, 9.335], [5.373, 3.721, 11.73], [0.2, 6.445, 11.09], [8.017, 0.162, 13.712], [5.568, 0.284, 16.36]]}, "run_times": ["melt and quench of 2 cells with the learned potential PET-MAD, 64 runs (158 atoms): 1,994 to 8,509 s each on 4 vCPUs (AMD EPYC, Intel Xeon).", "r²SCAN relaxation, 126 runs (158 atoms): 89 to 1,089 s each on 16 vCPUs (AMD EPYC, Intel Xeon).", "HSE06 single point, 4 runs (158 atoms): 384 to 628 s each on 16 vCPUs (AMD EPYC, Intel Xeon)."]}